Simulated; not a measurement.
{"material": "A free film of polar orthorhombic (Pmn2₁) HfO2 with (100) faces, 8 layers of cations thick, at its crystal's own lattice, bare", "series": ["A free film of HfO2, about 1.5 nm thick, at its crystal's own lattice, bare. What changes is the phase and its face.", "A free film of HfO2 with faces that come from the fluorite cube's {110}, 8 layers of cations thick, at its crystal's own lattice, bare. What changes is the phase and its face.", "A free film of polar orthorhombic (Pmn2₁) HfO2 with (100) faces, at its crystal's own lattice, bare. What changes is the thickness.", "A free film of polar orthorhombic (Pmn2₁) HfO2 with (100) faces, 8 layers of cations thick, at its crystal's own lattice, with both faces ended alike. What changes is the ending."], "method": "Plane-wave PAW DFT in VASP 6.6.1, with static nuclei and a 600 eV cutoff, on a neutral periodic film of Hf16O32 with 14 Å of vacuum and a dipole correction. It was cut from the crystal's r²SCAN+rVV10 structure (indexed on a cell of 3.406, 5.131 and 3.787 Å at 90.0°, 90.0° and 90.0°), with a face of 5.131 × 7.575 Å at 90.0°. Energies are on a 2×1 k-mesh that is shifted off Γ. Levels are on a 2×2 one with Γ, which can miss a band's edge, and so are HSE06's energies, as differences from r²SCAN+rVV10's. One-shot HSE06 is HSE06's energy and levels on r²SCAN+rVV10's orbitals, without self-consistency. There is no vibrational energy, substrate or electrode. The learned potential PET-MAD, with an electrostatic term of ours, relaxed 417 arrangements of a face on 2 cuts of the crystal, with the inside held, and then 38 whole films. With its steps, r²SCAN+rVV10 relaxed 3 structures, and this is the lowest that keeps the phase. The others ended +0.24 and -0.35 eV from it. No larger cell was searched, and no other phase unless the film fell into it. Every atom was free, with no symmetry. The other functionals' values are single points on that structure and on its crystal's. By our own marks, a film keeps its phase if at most a twentieth of its middle layers' bonds break, as few are new, and as vectors they lie within 0.35 Å of the crystal's on average. A bond that moves by over 1.2 Å counts as broken.", "known_errors": ["r²SCAN+rVV10's bare surface energies, as means over Wulff shapes, against 17 measured on oxides, nearly all by calorimetry on powders: 28% off on average (our mark is 25%), and 7 are too large in size; the changes between them are 79% off (mark 50%), and 37 of 49 go the right way. This missed our marks. The measurements disagree too: monoclinic ZrO2 has 3.45 J/m² by its heat of solution (Radha et al., 2009), and 1.93 by that of adsorbing water (Drazin and Castro, 2015).", "r²SCAN+rVV10's shifts of the outer atoms, against 18 from diffraction on TiO2, Al2O3, MgO and ZnO: 64% off on average (our mark is 40%), and 12 are too large in size; 16 of 18 have the right sign. This missed our marks.", "The crystals' ionisation energies in HSE06, one-shot or self-consistent, against 9 from photoemission on oxides and GaN: 7% off on average (our mark is 10%), and 3 are too large in size; the changes between them are 71% off (mark 50%), and 24 of 27 go the right way. This missed our marks.", "A search with twice the effort, from another seed, found a lower form, by over 0.02 J/m², in 0 of 40 bare films that keep their phase. The largest gain was 0.00 J/m², or 0% of their mean surface energy.", "The records give the forms so found, but a film with no such start may have missed as much.", "In PBEsol, Quantum ESPRESSO's energies for each area differ from VASP's by 1.1% on average, in 82 of our bare films.", "On average over the 348 of our bare HfO2 films that had both, one-shot HSE06 differs from self-consistent HSE06 by 0.3% in the energy for each area, +0.05 eV (+0.6%) in the ionisation energy and +0.13 eV (+2.5%) in the gap.", "Another code, our DFT code, with its own PAW files, puts the polar, antipolar and tetragonal crystals' r²SCAN+rVV10 energies over the monoclinic's within 2.1 meV per cation of VASP's, and within 3.5%."], "doubts": ["Some of these results are doubtful; see the notes after them."], "thickness_at_the_crystal's_density_nm": 1.36, "r²SCAN+rVV10_phase": "Of the 84 bonds that its middle has as cut, it has broken 0, and it has made 0 new. As vectors they lie 0.11 Å from the crystal's. The coordination there is 6.7. So it keeps its phase. It is only metastable, as another film that was found lies 0.35 eV a cell (22 meV per cation) lower in r²SCAN+rVV10, at the same lattice. Of the 84 bonds that that one's middle has as cut, it has broken 7, and it has made 5 new. As vectors they lie 0.61 Å from the crystal's. The coordination there is 6.5. So it has left its phase, as it was cut. Of the compound's crystals that we calculated, each turned and strained to fit, the nearest to its middle is tetragonal (P4₂/nmc), with the atoms a root-mean-square 0.33 Å off, and the next is monoclinic (P2₁/c), at 0.37 Å. That is no close fit.", "energies": {"about": "The film's energy over that of its crystal, for the area of its two faces, so it's their mean.", "surface_energy_J_per_m2": {"r²SCAN+rVV10": 2.199, "r²SCAN": 1.949, "PBEsol": 1.835, "LDA": 2.063, "one-shot HSE06": 1.815, "HSE06": 1.81, "spread_as_percent_of_the_main_value": 18}, "the_compound's_usual_phase": "monoclinic (P2₁/c)", "the_film's_energy_over_that_phase's_crystal_meV_per_cation": {"r²SCAN+rVV10": 776.7, "r²SCAN": 716.1, "PBEsol": 671.4, "LDA": 726.4, "one-shot HSE06": 686.6, "HSE06": 684.3}, "its_own_crystal's_part_of_that_meV_per_cation": {"r²SCAN+rVV10": 109.9, "r²SCAN": 125.0, "PBEsol": 115.1, "LDA": 101.0, "one-shot HSE06": 136.2, "HSE06": 135.6}}, "r²SCAN+rVV10_stress": {"about": "The film's stress beyond its crystal's, as the mean of its two faces. It's positive where a face would shrink, and x is along the cell's first axis.", "surface_stress_N_per_m": {"xx": -0.37, "yy": 3.61, "xy": -0.02}}, "r²SCAN+rVV10_polarisation": {"cations'_mean_shift_against_the_anions_along_x_y_and_the_normal_A": {"in_the_crystal": [0.0, 0.314, 0.0], "in_the_film's_middle": [0.001, 0.322, 0.0]}, "about_that_shift": "The film's is the crystal's, plus the mean change in each middle cation's offset from the centre of the 8 anions that are its nearest in the unstrained crystal.", "that_shift_in_the_middle_along_the_crystal's_as_percent_of_it": 103}, "levels_eV": {"the_top's_vacuum_over_the_bottom's": {"r²SCAN+rVV10": -0.01, "r²SCAN": -0.01, "PBEsol": -0.01, "LDA": -0.01, "HSE06": 0.0}, "about_the_edges": "Against the vacuum beside each face. The film's own edges are its last filled and first empty levels, wherever in the film they lie. The crystal's edges are those of the bulk, placed by the mean potential at the middle layers' cations, so they leave out surface states and confinement.", "the_film's_own_edges": {"r²SCAN+rVV10": {"top": {"ionisation_energy": 5.66, "electron_affinity": 1.97}, "bottom": {"ionisation_energy": 5.66, "electron_affinity": 1.97}, "gap": 3.69}, "one-shot HSE06": {"top": {"ionisation_energy": 6.41, "electron_affinity": 1.65}, "bottom": {"ionisation_energy": 6.41, "electron_affinity": 1.65}, "gap": 4.75}, "HSE06": {"top": {"ionisation_energy": 6.3, "electron_affinity": 1.7}, "bottom": {"ionisation_energy": 6.31, "electron_affinity": 1.7}, "gap": 4.61}}, "the_crystal's_edges": {"r²SCAN+rVV10": {"top": {"ionisation_energy": 5.74, "electron_affinity": 1.47}, "bottom": {"ionisation_energy": 5.75, "electron_affinity": 1.47}, "gap": 4.27}, "one-shot HSE06": {"top": {"ionisation_energy": 6.5, "electron_affinity": 1.0}, "bottom": {"ionisation_energy": 6.5, "electron_affinity": 1.0}, "gap": 5.51}, "HSE06": {"top": {"ionisation_energy": 6.41, "electron_affinity": 0.98}, "bottom": {"ionisation_energy": 6.41, "electron_affinity": 0.98}, "gap": 5.43}}}, "r²SCAN+rVV10_structure": {"about": "Coordinations are Hoppe's effective ones, with their weighted bond lengths. An anion's charge is Bader's, with its hydrogens'. A face's anions are those down to 1.2 Å under its outer layer of cations.", "space_group_within_0.05_A": "P2_1", "its_cut_leaves_two_like_faces": true, "the_crystal": {"coordination": 6.7, "bond_A": 2.128, "bader_charge_e": 2.66, "anions": ["4 O on 3 cations at 2.09 Å, -1.31 e", "4 O on 4 cations at 2.19 Å, -1.34 e"]}, "layers_of_cations_from_the_top": {"coordination": [4.9, 6.4, 6.6, 6.7, 6.7, 6.6, 6.4, 4.9], "bond_A": [2.044, 2.13, 2.12, 2.129, 2.129, 2.12, 2.13, 2.044], "bader_charge_e": [2.57, 2.66, 2.65, 2.66, 2.66, 2.65, 2.66, 2.57]}, "spacings_between_them_A": [1.338, 1.938, 1.567, 1.816, 1.567, 1.938, 1.338], "their_changes_from_the_crystal's_percent": [-21.4, 13.8, -8.0, 6.6, -8.0, 13.8, -21.4], "each_face's_anions_and_any_foreign_ones_inside": {"top": ["2 O on 2 cations at 2.01 Å, -1.29 e", "2 O on 3 cations at 2.14 Å, -1.33 e"], "bottom": ["2 O on 2 cations at 2.01 Å, -1.29 e", "2 O on 3 cations at 2.14 Å, -1.33 e"]}, "cell_A": [[5.131, 0.0, 0.0], [0.0, 7.575, 0.0], [0.0, 0.0, 26.0]], "fractional_positions": {"O": "0.5549 0.0169 0.7303; 0.5549 0.5169 0.7303; 0.0472 0.4116 0.7297; 0.0472 0.9116 0.7297; 0.4416 0.7636 0.6638; 0.4416 0.2636 0.6638; 0.9225 0.6785 0.6611; 0.9225 0.1785 0.6611; 0.0697 0.4311 0.6000; 0.0697 0.9311 0.6000; 0.5526 0.5124 0.5978; 0.5526 0.0124 0.5978; 0.4460 0.2611 0.5323; 0.4460 0.7611 0.5323; 0.9333 0.1844 0.5320; 0.9333 0.6844 0.5320; 0.0694 0.9343 0.4680; 0.0694 0.4343 0.4680; 0.5566 0.5110 0.4677; 0.5566 0.0110 0.4677; 0.4499 0.7623 0.4022; 0.4499 0.2623 0.4022; 0.9329 0.6810 0.4000; 0.9329 0.1810 0.4000; 0.0801 0.4284 0.3389; 0.0801 0.9284 0.3389; 0.5609 0.0135 0.3363; 0.5609 0.5135 0.3363; 0.9554 0.1613 0.2703; 0.9554 0.6613 0.2703; 0.4477 0.7668 0.2697; 0.4477 0.2668 0.2697", "Hf": "0.7230 0.7670 0.7212; 0.7230 0.2670 0.7212; 0.2492 0.5100 0.6697; 0.2492 0.0100 0.6697; 0.7337 0.2659 0.5952; 0.7337 0.7659 0.5952; 0.2628 0.0135 0.5349; 0.2628 0.5135 0.5349; 0.7402 0.7634 0.4651; 0.7402 0.2634 0.4651; 0.2692 0.5159 0.4048; 0.2692 0.0159 0.4048; 0.7538 0.2598 0.3303; 0.7538 0.7598 0.3303; 0.2798 0.0169 0.2788; 0.2798 0.5169 0.2788"}}, "notes_on_the_results": {"doubts": ["No barrier towards the lower film was calculated, so this one may only rest on a shoulder on the way there."]}, "run_times": ["a crystal's r²SCAN+rVV10 relaxation in VASP, with steps from PET-MAD, 6 runs (12 atoms): 264 to 519 s each on 8 vCPUs (AMD EPYC).", "a search of the faces with the learned potential PET-MAD, 3 runs (48 atoms): 175 to 289 s each on 16 vCPUs (AMD EPYC).", "a film's r²SCAN+rVV10 relaxation in VASP, with steps from PET-MAD, 3 runs (48 atoms): 389 to 420 s each on 16 vCPUs (AMD EPYC, Intel Xeon).", "relaxations with the learned potential PET-MAD (48 atoms): 68 s on 8 vCPUs (AMD EPYC).", "a film's single points in VASP, in r²SCAN+rVV10, r²SCAN, PBEsol and the LDA, with Bader's charges by critic2 (48 atoms): 534 s on 16 vCPUs (AMD EPYC).", "a film's one-shot HSE06 single point in VASP, after one in r²SCAN+rVV10 (48 atoms): 617 s on 16 vCPUs (AMD EPYC).", "a film's HSE06 single point in VASP, after one in r²SCAN+rVV10 (48 atoms): 3,981 s on 32 vCPUs (AMD EPYC).", "a crystal's single points in VASP, in r²SCAN+rVV10, r²SCAN, PBEsol and the LDA, with Bader's charges by critic2, 2 runs (12 atoms): 190 to 302 s each on 8 vCPUs (AMD EPYC).", "a crystal's one-shot HSE06 single point in VASP, after one in r²SCAN+rVV10, 3 runs (12 atoms): 135 to 163 s each on 8 vCPUs (AMD EPYC).", "a crystal's HSE06 single point in VASP, after one in r²SCAN+rVV10, 3 runs (12 atoms): 583 to 1,035 s each on 32 vCPUs (AMD EPYC).", "a crystal's r²SCAN+rVV10 relaxation in VASP, with steps from PET-MAD, 3 runs (12 to 24 atoms): 415 to 482 s each on 16 vCPUs (AMD EPYC).", "a crystal's single points in VASP, in r²SCAN+rVV10, r²SCAN, PBEsol and the LDA, with Bader's charges by critic2 (12 atoms): 176 s on 16 vCPUs (AMD EPYC)."]}